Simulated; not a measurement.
{"formula": "CsRb2LiBr4", "space_group": "Cmcm", "property": "relaxed structure and formation energy", "method": {"name": "r²SCAN+rVV10", "program": "dft"}, "notes": ["A learned potential took the relaxation's first steps, and DFT finished it. No distortion of lower symmetry was looked for, except any that an order of spins or orbitals brings, so the crystal may be unstable against one.", "The hull is built from a list of measured and predicted phases of these elements, in the same method. Most of those were relaxed by a learned potential and then loosely by DFT, which in a few left the potential's cell as it was.", "A label such as Br1 counts that element's sites, in the structure's order.", "The formation energy is relative to bcc Cs, bcc Rb, bcc Li and solid Br₂.", "Our list of phases has no other structure of this formula, so none was compared.", "The gap of a halide in r²SCAN+rVV10 is typically 25 to 35% too narrow, by our tests."], "structure": {"cell": {"a": 4.648, "b": 15.834, "c": 16.524}, "sites": [["Cs", "4c", 0, 0.0976, 0.25], ["Rb", "8f", 0, 0.3624, 0.0506], ["Li", "4c", 0, 0.8268, 0.25], ["Br", "4a", 0, 0, 0], ["Br", "4c", 0, 0.4125, 0.25], ["Br", "8f", 0, 0.2708, 0.632]], "relaxed_in": "r²SCAN+rVV10", "before_relaxation": {"source": "a calculated one from the Alexandria database", "space_group": "Cmcm", "cell": {"a": 4.758, "b": 16.213, "c": 17.011}, "sites": [["Cs", "4c", 0, 0.1013, 0.25], ["Rb", "8f", 0, 0.3634, 0.0509], ["Li", "4c", 0, 0.8261, 0.25], ["Br", "4a", 0, 0, 0], ["Br", "4c", 0, 0.4119, 0.25], ["Br", "8f", 0, 0.2692, 0.6324]]}}, "values": {"formation_energy_eV_per_atom": -1.911, "energy_above_hull_meV_per_atom": 34, "cohesive_energy_eV_per_atom": 3.16, "band_gap_eV": 4.75, "gap_is_direct": true, "least_direct_gap_eV": 4.75, "density_g_per_cm3": 3.44, "volume_Å3_per_atom": 38.0, "magnetic_order": "none", "dimensions_of_bonding": 3, "is_polar": false, "nearest_neighbours_Å": {"Li–Br": 2.49, "Rb–Br": 3.29, "Cs–Br": 3.68}, "neighbours": {"Cs": "8 Br (4 at 3.68, 2 at 3.74 and 2 at 4.41 Å) and 3 Li (1 at 4.29 and 2 at 4.31 Å) [1 more Br at 4.99 Å]", "Rb": "6 Br at 3.29 to 3.41 Å [RbBr₆ octahedron, angles 76 to 95°]", "Li": "4 Br (2 at 2.49 and 2 at 2.69 Å) [LiBr₄ tetrahedron, angles 103 to 119°]", "Br1": "4 Rb at 3.29 Å and 2 Cs at 4.41 Å", "Br2": "2 Li at 2.69 Å (119° apart), 2 Rb at 3.39 Å and 2 Cs at 3.74 Å", "Br3": "1 Li at 2.49 Å, 3 Rb (1 at 3.35 and 2 at 3.41 Å) and 2 Cs at 3.68 Å"}, "lowest_mixture_of_other_formulas": [{"formula": "Rb2LiBr3", "space_group": "Pnma", "share_of_atoms": 0.75, "formation_energy_eV_per_atom": -1.908, "structure_is_from": "Alexandria"}, {"formula": "CsBr", "space_group": "Pm-3m", "share_of_atoms": 0.25, "formation_energy_eV_per_atom": -2.06, "structure_is_from": "the Materials Project"}], "energy_above_that_mixture_meV_per_atom": 34}, "notes_on_the_results": {"notes": ["Through its 4 Br, Li shares corners with 2 Li (Li–Br–Li 119°). That count leaves out Cs and Rb.", "No moments survive from a start with parallel spins.", "The band gap is direct, at Γ."], "on_the_method": {"known_error": "On compounds with a large volume per atom in our tests, it missed measured formation enthalpies by 0.06 eV per atom and volumes by 1.7% on average. Its competing phases and elements may have used any of our builds. Put on one zero, their energies agreed within 0.13 meV per atom in nine of ten, but about one magnetic run in fifty ended in another state."}}, "run_times": {"relaxation_and_ground_state": ["The learned potential PET-MAD, first guess at the structure, which DFT may not use (16 atoms): 13 s on 4 vCPUs (Intel Xeon).", "r²SCAN+rVV10 single point (16 atoms, 20 k-points, spin-polarised): 18 s on 4 vCPUs (AMD EPYC).", "r²SCAN+rVV10 relaxation, 2 runs (16 atoms): 9 s (20 k-points, 6 steps) and 26 s (80 k-points, 2 steps) on 16 vCPUs (Intel Xeon).", "r²SCAN+rVV10 single point with band energies (16 atoms, 20 k-points, bands at 28 k-points): 9 s on 16 vCPUs (Intel Xeon).", "r²SCAN+rVV10 single point with band energies (16 atoms, 20 k-points, bands at 4 k-points): 24 s on 4 vCPUs (Intel Xeon).", "Together these used 15 vCPU-minutes."]}}